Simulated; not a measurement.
{"formula": "Ba3Rh7In2", "space_group": "R-3m", "property": "Bader charges", "method": {"name": "r²SCAN, with Bader's analysis of the density", "program": "our DFT code", "known_error": "In our tests on over 100 crystals, our DFT code's and VASP's mean charges of an element differed by 0.01 e in the median, and by about 0.3 e at most, in perchlorates, where our DFT code's match a calculation with all the electrons."}, "notes": ["Sites are numbered by element in the order of the structure's list, and are given only where an element's atoms differ by 0.05 e or more.", "A Bader charge is not an oxidation state: in a salt it's usually smaller, and in an alloy it also counts how the atoms share the space.", "Our own script averages the atoms' charges, and gives any maximum of the density on a bond between two like atoms of a non-metal or metalloid to those atoms.", "Electrons between the atoms, as in an electride, count as an atom's unless the density has a maximum there."], "structure": {"cell": {"a": 5.762, "c": 25.458}, "sites": [["Ba", "3a", 0, 0, 0], ["Ba", "6c", 0, 0, 0.1385], ["Rh", "3b", 0, 0, 0.5], ["Rh", "18h", 0.1665, 0.8335, 0.4174], ["In", "6c", 0, 0, 0.334]], "relaxed_in": "r²SCAN", "starting_structure": "a calculated one from the Alexandria database"}, "values": {"mean_charges_e": {"Ba": 1.14, "Rh": -0.62, "In": 0.45}, "charges_of_unlike_sites_e": {"Ba1": 1.19, "Ba2": 1.12, "Rh1": -0.49, "Rh2": -0.64}, "mean_basin_volumes_Å3": {"Ba": 22.8, "Rh": 20.2, "In": 17.2}}, "ground_state": {"method": "r²SCAN", "program": "our DFT code", "energy_above_hull_meV_per_atom": 0, "magnetic_order": "none"}, "run_times": {"this_property": ["Our DFT code, r²SCAN single point with Bader charges (12 atoms, 392 k-points): 26 s on 4 vCPUs (AMD EPYC)."]}}